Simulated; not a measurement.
{"material": "amorphous Si₆₈Mg₃₂ oxide", "family": "silicate glasses and oxynitrides", "design": {"base": "Si", "second": "Mg", "second_percent": 32, "third": null, "third_percent": 0, "fourth": null, "fourth_percent": 0, "nitrogen": 0}, "nominal_atomic_percent": {"Mg": 11.94, "O": 62.69, "Si": 25.37}, "method": "One cell of this glass, which learned potentials quenched from the melt and DFT then relaxed. One cell's values scatter about the glass's. Springs kept the hot anions from pairing. So fast a quench leaves more disorder than a real glass has, and the composition may really crystallise or unmix. VASP then calculated the cells in r²SCAN+rVV10 at one k-point, without spin. A cell counts as relaxed if no force is over 0.15 eV/Å. A learned potential proposes how the ions follow a strain or a field, and directions in which it slides are pinned. That can leave one cell's modulus a fifth too high. The moduli are Voigt's averages, an upper bound. Neighbours are counted within 1.32 times the cation's usual distance to its three nearest anions, and their means are over the cations. The mean bond length averages each kind of bond's median. The formation energy is from the elements' crystals and molecules, whose runs had their own cutoff and k-meshes, with no correction. The electrons' responses are plain r²SCAN's. The spectrum is of independent electrons on a finer mesh, with the empty bands raised by HSE06's shift. Tauc's line is fitted where α is 30,000 to 200,000 per cm, and no gap is given where it ends well below the cells' lowest transitions. The index is at 633 nm, from ε∞ in a finite field, with that spectrum's dispersion.", "check_against_measurements": {"summary": "Against measurements on dense films and bulk glasses of oxides and oxynitrides, this method's mean error, and its root-mean-square error in a change, were: density 1% low and 5% (45 cases); Young's modulus 18% low and 21% (29 cases); index 1% high and 3% (34 cases); dielectric constant κ 3% low and 37% (76 cases); Tauc gap 13% low and 23% (31 cases, and 1 with no value). Over amorphous materials of all sorts, they were 1% high and 2% for 50 bond lengths, and 1% high and 13% for 53 coordination numbers. No formation energy or thermal conductivity was compared.", "properties": {"density": {"bar": "met", "least_change_taken_as_resolved": "12%"}, "Young's modulus": {"bar": "missed, with an error in a change of 21% (23% among films), against a bar of 11% and 64% for predicting no change", "least_change_taken_as_resolved": "26%"}, "refractive index": {"bar": "missed, with an error in a change of 4.1% among films, against a bar of 3.5% and 19% for predicting no change", "least_change_taken_as_resolved": "7%"}, "dielectric constant κ": {"bar": "missed, with an error in a change of 37% (45% among films), against a bar of 15% and 90% for predicting no change", "least_change_taken_as_resolved": "45%"}, "Tauc gap": {"bar": "missed, with an error in a change of 23%, against a bar of 9% and 39% for predicting no change", "least_change_taken_as_resolved": "26%"}, "mean bond length": {"bar": "missed, with an error in a change of 2.7% among films, against a bar of 2% and 22% for predicting no change", "least_change_taken_as_resolved": "4%"}, "mean coordination number": {"bar": "missed, with an error in a change of 13% (15% among films), against a bar of 10% and 69% for predicting no change", "least_change_taken_as_resolved": "17%"}}}, "atoms_in_the_cell": {"Mg": 12, "O": 64, "Si": 26}, "density_g_per_cm3": 2.433, "youngs_modulus_gpa": 70.275, "mean_coordination": 4.211, "mean_bond_length_angstrom": 1.77, "formation_energy_ev_per_atom": -2.965, "bulk_modulus_gpa": 45.228, "shear_modulus_gpa": 28.313, "failures": [], "structure_from_the_learned_potential": {"cubic_cell_side_angstrom": 11.213, "positions_angstrom": {"Mg": [[10.838, 9.472, 4.551], [2.928, 0.527, 9.832], [5.457, 10.372, 8.424], [7.547, 4.893, 6.916], [3.753, 8.814, 0.289], [11.038, 3.646, 7.225], [10.505, 3.422, 3.707], [9.581, 0.789, 3.92], [1.384, 4.916, 5.015], [5.032, 8.762, 2.66], [3.367, 3.155, 11.163], [6.112, 8.193, 5.548]], "O": [[6.725, 4.474, 8.848], [10.927, 1.762, 2.751], [10.741, 10.063, 7.736], [7.648, 9.783, 1.825], [10.961, 9.158, 10.222], [9.466, 0.77, 8.994], [2.734, 2.449, 9.379], [2.334, 4.109, 1.142], [11.133, 4.954, 0.584], [4.668, 5.325, 2.568], [1.232, 7.344, 6.268], [3.729, 0.011, 8.06], [11.129, 0.195, 5.046], [8.987, 3.86, 7.903], [7.156, 5.784, 1.783], [4.487, 8.958, 9.575], [5.052, 7.323, 4.22], [2.237, 0.958, 6.052], [10.375, 2.414, 0.199], [1.773, 4.151, 7.504], [3.94, 4.613, 9.264], [4.244, 4.973, 5.222], [5.454, 4.943, 0.019], [7.549, 6.582, 5.869], [4.251, 3.206, 7.206], [1.508, 6.645, 1.625], [9.95, 7.58, 5.396], [4.552, 11.165, 5.523], [0.784, 0.266, 9.538], [3.581, 7.305, 7.544], [10.865, 5.319, 6.211], [0.037, 1.53, 7.33], [2.668, 9.538, 6.301], [6.495, 3.526, 5.813], [7.844, 11.005, 10.737], [10.458, 7.45, 8.008], [4.329, 0.622, 2.919], [9.13, 3.938, 1.894], [3.95, 1.298, 0.28], [8.917, 4.458, 10.488], [9.054, 10.169, 4.065], [5.745, 8.708, 7.359], [11.156, 11.126, 0.794], [6.567, 1.248, 4.385], [8.863, 2.498, 4.666], [8.872, 5.394, 3.921], [6.95, 3.673, 3.298], [5.628, 6.643, 9.068], [8.188, 7.806, 3.517], [6.376, 0.993, 1.367], [0.64, 4.686, 3.177], [6.379, 9.535, 4.082], [6.937, 0.254, 8.287], [8.893, 0.817, 1.768], [1.552, 8.579, 8.51], [4.92, 10.11, 1.103], [0.491, 2.907, 5.306], [4.343, 2.459, 4.684], [7.652, 2.285, 9.845], [2.579, 6.413, 3.981], [3.128, 8.525, 2.328], [5.204, 7.446, 1.031], [2.252, 10.091, 11.0], [0.747, 8.377, 3.567]], "Si": [[3.045, 3.576, 8.281], [4.946, 0.983, 4.342], [4.177, 6.033, 3.951], [8.64, 6.826, 4.696], [4.792, 3.553, 5.752], [10.849, 0.358, 8.379], [7.282, 2.688, 4.54], [7.903, 0.731, 9.41], [2.313, 8.2, 7.132], [7.972, 4.759, 2.679], [1.935, 7.621, 2.865], [4.842, 7.898, 8.431], [3.283, 11.04, 6.535], [5.412, 5.164, 9.623], [1.18, 5.049, 1.664], [0.707, 1.368, 5.78], [4.816, 0.454, 1.353], [10.911, 6.869, 6.535], [7.82, 9.4, 3.394], [10.426, 1.249, 1.337], [9.916, 3.96, 0.445], [0.712, 10.369, 10.812], [5.57, 5.952, 1.346], [7.63, 0.015, 1.097], [8.15, 3.698, 9.285], [11.17, 8.769, 8.663]]}}, "structure_relaxed_by_dft": {"cubic_cell_side_angstrom": 11.177, "positions_angstrom": {"Mg": [[10.804, 9.461, 4.568], [2.901, 0.522, 9.789], [5.442, 10.331, 8.418], [7.554, 4.869, 6.899], [3.735, 8.78, 0.295], [10.986, 3.627, 7.207], [10.482, 3.436, 3.706], [9.566, 0.8, 3.907], [1.385, 4.905, 5.034], [5.024, 8.755, 2.653], [3.315, 3.139, 11.093], [6.113, 8.196, 5.523]], "O": [[6.697, 4.427, 8.819], [10.886, 1.782, 2.738], [10.739, 10.007, 7.687], [7.627, 9.75, 1.807], [10.911, 9.119, 10.197], [9.423, 0.731, 8.944], [2.664, 2.436, 9.32], [2.338, 4.122, 1.129], [11.1, 4.972, 0.584], [4.66, 5.3, 2.571], [1.224, 7.264, 6.259], [3.713, 11.164, 8.042], [11.104, 0.205, 5.023], [8.969, 3.82, 7.888], [7.141, 5.784, 1.785], [4.466, 8.904, 9.546], [5.065, 7.311, 4.203], [2.244, 0.963, 6.044], [10.361, 2.425, 0.173], [1.766, 4.177, 7.438], [3.912, 4.575, 9.265], [4.263, 4.964, 5.223], [5.458, 4.924, 0.025], [7.527, 6.557, 5.875], [4.244, 3.195, 7.2], [1.527, 6.657, 1.617], [9.913, 7.579, 5.39], [4.539, 11.103, 5.499], [0.778, 0.254, 9.503], [3.59, 7.259, 7.491], [10.761, 5.283, 6.183], [0.041, 1.526, 7.304], [2.629, 9.494, 6.278], [6.492, 3.501, 5.811], [7.773, 10.935, 10.669], [10.406, 7.402, 7.998], [4.305, 0.627, 2.897], [9.106, 3.925, 1.89], [3.929, 1.295, 0.243], [8.875, 4.465, 10.464], [9.033, 10.149, 4.047], [5.747, 8.687, 7.339], [11.125, 11.1, 0.793], [6.561, 1.23, 4.364], [8.853, 2.504, 4.664], [8.848, 5.381, 3.915], [6.926, 3.662, 3.293], [5.614, 6.594, 9.015], [8.126, 7.792, 3.535], [6.351, 1.008, 1.347], [0.643, 4.707, 3.178], [6.348, 9.549, 4.06], [6.879, 0.302, 8.226], [8.858, 0.823, 1.723], [1.554, 8.505, 8.494], [4.919, 10.08, 1.081], [0.506, 2.913, 5.286], [4.34, 2.439, 4.68], [7.646, 2.265, 9.853], [2.585, 6.406, 3.982], [3.125, 8.535, 2.35], [5.165, 7.423, 1.027], [2.249, 10.05, 10.968], [0.731, 8.345, 3.586]], "Si": [[3.015, 3.572, 8.24], [4.937, 0.961, 4.32], [4.181, 6.022, 3.952], [8.611, 6.808, 4.695], [4.79, 3.534, 5.745], [10.815, 0.34, 8.336], [7.269, 2.673, 4.533], [7.864, 0.722, 9.362], [2.304, 8.143, 7.105], [7.949, 4.748, 2.673], [1.936, 7.617, 2.879], [4.838, 7.86, 8.395], [3.271, 10.989, 6.513], [5.396, 5.127, 9.596], [1.187, 5.063, 1.667], [0.718, 1.376, 5.757], [4.792, 0.462, 1.332], [10.853, 6.829, 6.522], [7.793, 9.39, 3.381], [10.393, 1.262, 1.32], [9.89, 3.967, 0.443], [0.706, 10.326, 10.785], [5.555, 5.933, 1.347], [7.591, 0.013, 1.069], [8.125, 3.674, 9.269], [11.136, 8.714, 8.644]]}}, "run_times": ["melt and quench on the learned potential PET-MAD-S 1.6, 6 runs (99 to 102 atoms): 3,602 to 6,885 s each on 4 vCPUs (AMD EPYC, Intel Xeon).", "r²SCAN+rVV10 relaxation in VASP, 6 runs (99 to 102 atoms): 209 to 410 s each on 16 vCPUs (AMD EPYC, Intel Xeon).", "r²SCAN response to a field in VASP, 4 runs (99 to 102 atoms): 480 to 950 s each on 16 vCPUs (Intel Xeon).", "r²SCAN+rVV10 force constants in VASP, 4 runs (99 to 102 atoms): 357 to 541 s each on 16 vCPUs (AMD EPYC, Intel Xeon).", "r²SCAN+rVV10 elastic constants in VASP, 6 runs (99 to 102 atoms): 591 to 962 s each on 16 vCPUs (AMD EPYC, Intel Xeon).", "HSE06 levels in VASP, 4 runs (99 to 102 atoms): 97 to 183 s each on 16 vCPUs (AMD EPYC, Intel Xeon).", "r²SCAN optical spectrum in VASP, 4 runs (99 to 102 atoms): 313 to 469 s each on 16 vCPUs (Intel Xeon).", "r²SCAN response to a field in VASP (again, by damped steps, as the Born charges had missed their sum rule) (102 atoms): 2,446 s on 16 vCPUs (AMD EPYC)."]}